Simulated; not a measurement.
{"formula": "MnCoIrAl", "space_group": "F-43m", "property": "magnetic moments under pressure", "method": {"name": "r²SCAN, from cells of slightly less and more volume with the shape and atoms relaxed, at 0 K", "program": "dft", "known_error": "In our tests of r²SCAN on three strongly magnetic metals, the net moment's fall with pressure was within 12% of the measured one in two of them, but three times too small in YFe₂, and in 29 crystals whose d ln m/d ln V was 1 or more, another meta-GGA found no magnetic order in half, and typically differed by a factor of two in the rest."}, "notes": ["The values leave out spin–orbit coupling.", "The remaining notes are on the crystal's structure and ground state.", "r²SCAN puts the magnetic metals Cr, Fe and Co too low in energy beside many of their compounds, so one that has been made can seem unstable, most of all where that element is among its competing phases.", "r²SCAN can give a metal moments that are too large, or that the real one lacks, and can choose the wrong order."], "caution": "The crystal's structure or ground state is in some doubt; see the notes after the results.", "values": {"log_moment_slope_with_log_volume": 0.75, "hydrostatic_bulk_modulus_GPa": 186}, "structure": {"cell": {"a": 5.926}, "sites": [["Mn", "4a", 0, 0, 0], ["Co", "4c", 0.25, 0.25, 0.25], ["Ir", "4d", 0.75, 0.75, 0.75], ["Al", "4b", 0.5, 0.5, 0.5]], "relaxed_in": "r²SCAN", "starting_structure": "a calculated one from the Open Quantum Materials Database"}, "ground_state": {"method": "r²SCAN", "program": "dft", "energy_above_hull_meV_per_atom": 21, "magnetic_order": "antiferromagnetic"}, "notes_on_the_results": {"notes": ["With 2% less and more volume (steps of 0.02 in ln V), and the shape and atoms relaxed, in the same magnetic order, the pressure changes by +3.89 and −3.54 GPa, which is a bulk modulus of 186 GPa.", "The integral of the spin density's size, which is 1.43 μB per atom, changes by −1.51% when squeezed and by +1.48% when stretched, so d ln m/d ln V is 0.75.", "The remaining notes are on the crystal's structure and ground state.", "In its magnetic order, a distortion strains the crystal by up to 0.4% and shifts atoms by up to 0.04 Å, which is averaged out in the structure that is given."]}, "run_times": {"this_property": ["r²SCAN relaxation in a fixed cell, 5 runs (8 atoms, 864 k-points, spin-polarised): from 15 s (2 steps) to 26 s (5 steps) on 16 vCPUs (AMD EPYC), summing to 1.7 min."]}}